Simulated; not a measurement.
{"formula": "Dy2GeAt2", "space_group": "R-3m", "property": "refractive index and optical absorption", "method": {"name": "r²SCAN+rVV10 by independent particles, moved to HSE06's gap, without excitons, local fields, phonons or spin–orbit coupling", "program": "our DFT code", "known_error": "We have no test with 4f electrons held in the core, and in our tests on 54 other crystals with direct gaps over 1.2 eV, it missed the refractive index measured below the gap by 3% on average."}, "notes": ["Coordinates of k are in the reciprocal axes of the conventional cell.", "The remaining notes are on the crystal's structure and ground state.", "Nearly all the compounds of At from which the hull is built are copies of like elements' compounds, so a missing competing phase is likelier than usual.", "Dy is calculated as trivalent, with its 4f electrons held in the core, so their moment and levels are left out. Its PAW file is pslibrary's, regenerated with an added f projector that was set by agreement with VASP.", "Spin–orbit coupling, left out unless a result names it, is strong in At. In our r²SCAN tests it raised four astatides' formation energies by 0.2 eV per At atom, lowered KAtF₄'s by as much, and narrowed the astatides' gaps by up to 0.9 eV."], "caution": "Some of these results are doubtful; see the notes after them.", "structure": {"cell": {"a": 4.237, "c": 32.307}, "sites": [["Dy", "6c", 0, 0, 0.3807], ["Ge", "3a", 0, 0, 0], ["At", "6c", 0, 0, 0.2208]], "relaxed_in": "r²SCAN+rVV10", "starting_structure": "a guess, made by putting other elements into another crystal's structure, with its cell estimated from like compounds, by learned potentials and a fit to DFT's volumes"}, "values": {"refractive_index_at_long_wavelengths": 3.41, "electronic_permittivity": 11.6, "refractive_index_at_589_nm": 2.74, "refractive_index_at_589_nm_by_polarisation": {"across c": 2.57, "along c": 3.42}, "birefringence_at_long_wavelengths": 0.732, "birefringence_at_589_nm": 0.841, "abbe_number": null, "onset_of_direct_absorption_at_1_per_μm_eV": 0.94, "onset_above_band_gap_eV": 0.47, "onset_of_direct_absorption_at_10_per_μm_eV": 0.99, "direct_absorption_at_589_nm_per_μm": 34, "efficiency_of_an_ideal_solar_cell_0.5_μm_thick_by_direct_absorption_percent": 9.8}, "ground_state": {"method": "r²SCAN+rVV10", "program": "our DFT code", "energy_above_hull_meV_per_atom": 0, "magnetic_order_without_4f_moments": "none"}, "notes_on_the_results": {"notes": ["Every transition is moved up by 0.23 eV, which makes the least direct gap 0.94 eV, as in HSE06. The band gap in HSE06 is 0.47 eV, and without phonons nothing is absorbed between the two.", "The transition across r²SCAN+rVV10's least direct gap, at the zone-boundary point k = (0.5, 0, 0.5), is allowed: its Kane energy 2|p|²/m is 1.56 eV, as a mean over polarisations (2.3 across c and 0.00 along c).", "Some polarisation reaches 1 per μm at 0.94 eV, and at 1.45 eV all of them do, a spread of 0.50 eV. By axis, it is first reached at 0.94 eV across c and 1.45 eV along c.", "Up to 8 eV, the mean ε₂, smoothed by 0.1 eV, has peaks of 11 at 1.1 eV, 7.2 at 2.1 eV, 8.1 at 4.6 eV and 11 at 5.7 eV.", "Light of 589 nm lies above the direct gap, so the index there is the real part of a complex one, which we haven't tested and which can change fast with the wavelength. The mean index doesn't rise from 656 nm to 486, where it is 2.96 and 2.39, so it has no Abbe number.", "Sunlight (AM1.5G) offers 66.8 mA/cm² above the band gap of 0.47 eV, of which a film 500 nm thick on a mirror, with no reflection at its front, absorbs 51.2 by direct transitions. With only the radiative loss of a perfect absorber with that gap, a film's efficiency would be 9.8%.", "Local fields would lower the index and the absorption most for light polarised perpendicular to its layers. In our tests on four layered semiconductors, that index less the one within the layers was 0.2 to 0.6 too high, so a large birefringence may be half the real one, and a small one many times too small or of the wrong sign. With At, spin–orbit coupling could lower the edge by anything from almost nothing to about 1.2 eV, and no value from this spectrum is corrected for that. If p, d or f levels of At form a band edge, spin–orbit coupling mixes them, which can shrink the spread between polarisations. The 4f electrons of Dy are held in the core, so every transition from or to them is missing, and the real crystal can absorb light below these onsets.", "Spin–orbit coupling, which is left out, may take much of so narrow a gap or invert it, which would make this spectrum's edge false.", "The onsets share the error of HSE06's gap. We have no test on a narrow gap among heavy atoms with 4f electrons in the core, and in our tests on 56 compounds of Tl, Pb or Bi, HSE06 without spin–orbit coupling missed the measured gap by 0.5 eV on average, and was usually too wide.", "The remaining notes are on the crystal's structure and ground state.", "A further run in VASP shows that spin–orbit coupling may open, close or invert a gap in the ground state.", "In r²SCAN+rVV10, a gap as narrow as this crystal's is often half the real one, or less."]}, "run_times": {"this_property": ["Our DFT code, HSE06 single point with band energies, 2 runs (5 atoms, 100 k-points): 63 s (bands at 2 k-points) and 2.0 min (bands at 6 k-points) on 16 vCPUs (Intel Xeon).", "Our DFT code, r²SCAN+rVV10 single point with independent-particle optics, 2 runs (5 atoms, 242 k-points): 33 s (1 k-point for the optics, 19 empty bands) and 6.2 min (40 empty bands, k·p interpolation between the k-points) on 4 vCPUs (Intel Xeon).", "Together these used 76 vCPU-minutes."]}}